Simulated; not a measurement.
{"formula": "YPuAs2", "space_group": "R-3m", "property": "electric field gradients and quadrupole couplings", "method": {"name": "r²SCAN", "program": "dft", "known_error": "In our tests on 74 crystals, none a known magnet or with a U, 83 quadrupole couplings lay typically 10% from the measured ones, but small ones can be far off, and in four salts with nearly degenerate d orbitals Fe's Mössbauer splittings were mostly 1.6 to 3 times too large."}, "notes": ["The gradients are for atoms at rest. Vzz is the tensor's principal value of largest size. A coupling is the size of eQVzz/h, for the isotope's tabulated quadrupole moment Q (Stone, IAEA, INDC(NDS)-0833, 2021).", "Spin–orbit coupling is left out, which can move the gradients at and beside Pu. In our tests it moved some heavy elements' by next to nothing, and Bi's in Bi₂Se₃ by over half.", "The gradients are those of the magnetic state, whose order, uneven filling of the orbitals or slight distortion can give a site a gradient or an asymmetry that the structure's symmetry forbids. Where it makes a site's atoms differ, the largest is given. An NQR line leaves out the hyperfine field of that order, which would split it.", "The remaining notes are on the crystal's structure and ground state.", "A partly filled 5f shell has several states in r²SCAN, and a calculation can end in one that is up to 0.1 eV per atom above the lowest, with another gap and another ranking of the magnetic orders. In our tests, r²SCAN's volumes for metals with moments on plutonium ran from 6% too small to 10% too large.", "The ground state's moments on plutonium are the spins alone, without the orbital moments that spin–orbit coupling brings. The real moments on plutonium, and their order, may be quite different, and in many such metals they vanish.", "DFT can miss strong correlation in the 5f bands of plutonium, so the real states at the Fermi level may be quite different.", "r²SCAN can give a metal moments that are too large, or that the real one lacks, and can choose the wrong order."], "caution": "Some of these results are doubtful; see the notes after them.", "structure": {"cell": {"a": 4.169, "c": 20.387}, "sites": [["Y", "3a", 0, 0, 0], ["Pu", "3b", 0, 0, 0.5], ["As", "6c", 0, 0, 0.2513]], "relaxed_in": "r²SCAN", "starting_structure": "a calculated one from the Alexandria database"}, "values": {"sites": {"Y": {"Vzz_1e21_V_per_m2": -0.4, "asymmetry": 0.64}, "Pu": {"Vzz_1e21_V_per_m2": null}, "As": {"Vzz_1e21_V_per_m2": 0.6, "asymmetry": 0.47, "Vzz_axis": "at 37° to its shortest bond (to Y)", "isotope": "75As", "quadrupole_coupling_size_MHz": 4.49, "highest_NQR_line_MHz": 2.32}}}, "ground_state": {"method": "r²SCAN", "program": "dft", "energy_above_hull_meV_per_atom": 3, "magnetic_order": "antiferromagnetic"}, "notes_on_the_results": {"notes": ["In 10²¹ V/m², Vzz comes out as −6.66 (asymmetry 0.13) at Pu. That isn't given as a value, since the f shell may be partly filled, and this calculation can't be relied on for which of its orbitals are filled.", "By Löwdin's projections, As's p orbital along the axis of Vzz holds 1.29 electrons, and the two across it 1.30 each on average. These counts move charge from anions to cations, so they compare only between sites with like neighbours, and to about 0.03 electron. In our tests an imbalance of under 0.2 electron followed the gradient poorly.", "At Y, a coarser mesh of k-points may change the gradient by up to a quarter, or by 0.04 × 10²¹ V/m² where it is small.", "The remaining notes are on the crystal's structure and ground state.", "Spin–orbit coupling takes the ground state's density of states at the Fermi level from 0.09 to 0.20 per eV per atom."]}, "run_times": {"this_property": ["r²SCAN single point with electric field gradients, 2 runs (16 atoms, spin-polarised): 2.4 min (210 k-points) and 5.7 min (480 k-points) on 16 vCPUs (Intel Xeon).", "r²SCAN single point (16 atoms, 512 k-points, spin-polarised): 3.0 min on 32 vCPUs (AMD EPYC).", "Together these used 3.8 vCPU-hours."]}}